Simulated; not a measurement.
{"formula": "Cs3CaCe2S6", "space_group": "C2/m", "property": "Bader charges", "method": {"name": "r²SCAN+rVV10, with Bader's analysis of the density", "program": "our DFT code", "known_error": "In our tests on over 100 crystals, our DFT code's and VASP's mean charges of an element differed by 0.01 e in the median, and by about 0.3 e at most, in perchlorates, where our DFT code's match a calculation with all the electrons."}, "notes": ["A Bader charge is not an oxidation state: in a salt it's usually smaller, and in an alloy it also counts how the atoms share the space.", "Our own script averages the atoms' charges, and gives any maximum of the density on a bond between two like atoms of a non-metal or metalloid to those atoms.", "Electrons between the atoms, as in an electride, count as an atom's unless the density has a maximum there.", "The remaining notes are on the crystal's structure and ground state.", "r²SCAN leaves the 4f electron of trivalent Ce at the Fermi level, which can make an insulator a metal. A partly filled 4f shell has several states in r²SCAN, and a calculation can end in one that is up to 0.1 eV per atom above the lowest.", "r²SCAN+rVV10 can give a metal moments that are too large, or that the real one lacks, and can choose the wrong order."], "caution": "The crystal's structure or ground state is in some doubt; see the notes after the results.", "values": {"mean_charges_e": {"Cs": 0.79, "Ca": 1.53, "Ce": 1.96, "S": -1.3}, "mean_basin_volumes_Å3": {"Cs": 36.4, "Ca": 13.9, "Ce": 19.5, "S": 33.5}}, "structure": {"cell": {"a": 7.244, "b": 12.537, "c": 8.351, "beta": 106.76}, "sites": [["Cs", "2a", 0, 0, 0], ["Cs", "4g", 0, 0.3375, 0], ["Ca", "2d", 0, 0.5, 0.5], ["Ce", "4h", 0, 0.167, 0.5], ["S", "4i", 0.2192, 0, 0.6831], ["S", "8j", 0.2327, 0.3287, 0.6852]], "relaxed_in": "r²SCAN+rVV10", "starting_structure": "a calculated one from the Alexandria database"}, "ground_state": {"method": "r²SCAN+rVV10", "program": "our DFT code", "energy_above_hull_meV_per_atom": 0, "magnetic_order": "antiferromagnetic", "kind_of_order_is_decided_in_this_method": false}, "notes_on_the_results": {"notes": ["The remaining notes are on the crystal's structure and ground state.", "The magnetic order is undecided, since the states that were compared may fill their orbitals differently.", "The ground state's Fermi level lies less than 0.1 eV above a gap of about 1.3 eV, with 2 electrons between them for every 24 atoms, and less than 0.1 eV below a gap of about 0.6 eV, with 2 holes between them for every 24 atoms."]}, "run_times": {"this_property": ["Our DFT code, r²SCAN+rVV10 single point with Bader charges (24 atoms, 120 k-points, spin-polarised): 2.6 min on 16 vCPUs (AMD EPYC)."]}}